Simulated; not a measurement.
{"formula": "NaMo3S3", "space_group": "P6_3/m", "property": "electric field gradients and quadrupole couplings", "method": {"name": "r²SCAN", "program": "dft", "known_error": "These runs use's own PAW data, which differ from the ground state's."}, "notes": ["The gradients are for atoms at rest. Vzz is the tensor's principal value of largest size. A coupling is the size of eQVzz/h, for the isotope's tabulated quadrupole moment Q (Stone, IAEA, INDC(NDS)-0833, 2021)."], "caution": "Some of these results are doubtful; see the notes after them.", "values": {"sites": {"Na": {"Vzz_1e21_V_per_m2": -0.11, "asymmetry": 0.0, "Vzz_axis": "along c", "isotope": "23Na", "quadrupole_coupling_size_MHz": 0.285, "highest_NQR_line_MHz": 0.143}, "Mo": {"Vzz_1e21_V_per_m2": 7.21, "asymmetry": 0.7, "isotope": "95Mo", "quadrupole_coupling_size_MHz": 3.84, "highest_NQR_line_MHz": 1.07}, "S": {"Vzz_1e21_V_per_m2": -2.88, "asymmetry": 0.11, "isotope": "33S", "quadrupole_coupling_size_MHz": 4.83, "highest_NQR_line_MHz": 2.42}}}, "structure": {"cell": {"a": 8.451, "c": 4.407}, "sites": [["Na", "2c", "1/3", "2/3", 0.25], ["Mo", "6h", 0.0466, 0.1989, 0.25], ["S", "6h", 0.3767, 0.2873, 0.25]], "relaxed_in": "r²SCAN", "starting_structure": "a calculated one, made by putting other elements into a structure from the Materials Project or the Crystallography Open Database and relaxing it with the learned potential PET-OMat"}, "ground_state": {"method": "r²SCAN", "program": "dft", "energy_above_hull_meV_per_atom": 10, "magnetic_order": "none"}, "notes_on_the_results": {"notes": ["At Mo and S, a coarser mesh of k-points may change the gradient by up to a quarter, or by 0.04 × 10²¹ V/m² where it is small.", "The remaining notes are on the crystal's structure and ground state.", "The ground state's bands, in r²SCAN, touch or overlap only slightly, and that functional can close a real gap."]}, "run_times": {"this_property": ["r²SCAN single point with electric field gradients (14 atoms, 960 k-points): 33 s on 4 vCPUs (Intel Xeon).", "r²SCAN single point with electric field gradients on a coarser k-mesh as a check (14 atoms, 396 k-points): 22 s on 4 vCPUs (Intel Xeon).", "Together these used 3.7 vCPU-minutes."]}}